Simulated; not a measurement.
{"formula": "RhGaGe2", "space_group": "Cmcm", "property": "relaxed structure and formation energy", "method": {"name": "r²SCAN", "program": "dft", "known_error": "On alloys and other crystals with few anions or none in our tests, it missed measured formation enthalpies by 0.05 eV per atom and volumes by 1.5% on average. Its competing phases and elements may have used any of our builds. Put on one zero, their energies agreed within 0.13 meV per atom in nine of ten, but about one magnetic run in fifty ended in another state."}, "notes": ["A learned potential took the relaxation's first steps, and DFT finished it. No distortion of lower symmetry was looked for, except any that an order of spins or orbitals brings, so the crystal may be unstable against one.", "The hull is built from a list of measured and predicted phases of these elements, in the same method. Most of those were relaxed by a learned potential and then loosely by DFT, which in a few left the potential's cell as it was.", "In our tests the cohesive energies of 22 transition metals missed by 0.4 eV per atom on average, and a compound carries its elements' errors in proportion.", "The states at the Fermi level are averaged over about 0.1 eV.", "The formation energy is relative to fcc Rh, α-Ga and diamond Ge.", "Our list of phases has no other structure of this formula, so none was compared."], "values": {"formation_energy_eV_per_atom": -0.23, "energy_above_hull_meV_per_atom": 143, "cohesive_energy_eV_per_atom": 4.24, "band_gap_eV": 0.0, "states_at_fermi_level_per_eV_per_atom": 0.2, "unenhanced_sommerfeld_coefficient_mJ_per_K2_per_mol_of_atoms": 0.48, "density_g_per_cm3": 8.01, "volume_Å3_per_atom": 16.47, "magnetic_order": "none", "dimensions_of_bonding": 3, "is_polar": false, "nearest_neighbours_Å": {"Rh–Ga": 2.51, "Ge–Ge": 2.52}, "neighbours": {"Rh": "3 Ga (1 at 2.51 and 2 at 2.63 Å) and 6 Ge (4 at 2.60 and 2 at 2.66 Å)", "Ga": "3 Rh (1 at 2.51 and 2 at 2.63 Å) and 10 Ge (2 at 2.89, 4 at 3.06 and 4 at 3.18 Å)", "Ge": "3 Ge (1 at 2.52 and 2 at 2.77 Å), 3 Rh (2 at 2.60 and 1 at 2.66 Å) and 5 Ga (1 at 2.89, 2 at 3.06 and 2 at 3.18 Å)"}, "shortest_distances_of_other_pairs_Å": {"Rh–Rh": 3.85, "Ga–Ga": 3.85}, "lowest_mixture_of_other_formulas": [{"formula": "Rh3Ga3Ge4", "space_group": "Im-3m", "share_of_atoms": 0.833, "formation_energy_eV_per_atom": -0.448, "structure_is_from": "our own calculations"}, {"formula": "Ge", "share_of_atoms": 0.167}], "energy_above_that_mixture_meV_per_atom": 143}, "structure": {"cell": {"a": 3.853, "b": 8.594, "c": 7.957}, "sites": [["Rh", "4c", 0, 0.2091, 0.25], ["Ga", "4c", 0, 0.9173, 0.25], ["Ge", "8f", 0, 0.3588, 0.5424]], "relaxed_in": "r²SCAN", "before_relaxation": {"source": "a calculated one from the Alexandria database", "space_group": "Cmcm", "cell": {"a": 3.899, "b": 8.714, "c": 7.993}, "sites": [["Rh", "4c", 0, 0.2101, 0.25], ["Ga", "4c", 0, 0.919, 0.25], ["Ge", "8f", 0, 0.3587, 0.5425]]}}, "notes_on_the_results": {"notes": ["No moments survive from a start with parallel spins.", "Its electrons could fill whole bands, but these overlap the next by at least 1.92 eV."]}, "run_times": {"relaxation_and_ground_state": ["The learned potential PET-MAD, first guess at the structure, which DFT may not use (8 atoms): 11 s on 4 vCPUs (AMD EPYC).", "r²SCAN single point, 4 runs (8 atoms): from 10 s (240 k-points, light settings) to 21 s (800 k-points) on 4 vCPUs (AMD EPYC), summing to 59 s.", "r²SCAN relaxation (8 atoms, 320 k-points, 7 steps): 10 s on 16 vCPUs (AMD EPYC).", "r²SCAN single point with band energies (8 atoms, 400 k-points, bands at 292 k-points): 8 s on 16 vCPUs (AMD EPYC).", "Together these used 9.5 vCPU-minutes."]}}